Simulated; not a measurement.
{"property": "XPS core-level shifts at a defect", "host": "monoclinic ZrO₂", "formula": "ZrO2", "space_group": "P2_1/c", "defect": "Mg on a site of Zr next to Y on a site of Zr", "symbol": "Mg_Zr–Y_Zr(-1)", "charge": -1, "series": ["Core-level shifts of Mg in monoclinic ZrO₂", "Core-level shifts of Y in monoclinic ZrO₂", "Core-level shifts of the host's atoms around a guest on a site of Zr next to Y on a site of Zr in monoclinic ZrO₂"], "method": "Every value is calculated by DFT, and not measured, in the plane-wave PAW program VASP 6.6.1. The cell has 144 sites, on a lattice from r²SCAN in our DFT code, with one mean-value k-point, a cutoff of 410 eV and the PAW files Mg_GW, O, Y_sv and Zr_sv. The start is the lowest state of this charge in an earlier search of many sites, shapes and spins, in r²SCAN and HSE06. Its relaxation is in the meta-GGA r²SCAN, as a closed shell. That state's bonds, charges and core levels are used to choose at most three atoms, within 5.5 Å of the defect. On that structure, r²SCAN, the screened hybrid HSE06 and the GGA PBEsol give each one's binding energy as the difference of two total energies (ΔSCF), without and with a whole core hole. Its electron leaves the cell, the valence electrons relax, and the atoms and the other core electrons are held. The hole has no spin, and there is no spin–orbit coupling. Such an energy holds a constant of the PAW file, so only its shift is given, from a reference in the same supercell. Our own code aligns each cell with the perfect one by its far atoms' core levels, and takes out the potential of a charged defect's images, as Kumagai and Oba's point charges (Phys. Rev. B 89, 195205) in the crystal's calculated static permittivity. Bader charges are from critic2, with the smooth valence density summed in the whole density's basins, so they can differ from all-electron ones. The warm-ups start from neutral atoms' density, which in a charged cell draws a harmless warning from VASP's mixer (BRMIX).", "definitions": "A positive shift is to a higher binding energy. It's that between two peaks of one sample, with one Fermi level, in the limit of few defects. A defect that moves the Fermi level also moves all the peaks together, which isn't counted. A charged defect's own potential is counted, with no screening by free carriers or by a nearby defect of the other sign. The initial-state part is from the Kohn–Sham core level in the ground state, and the screening part is the rest, which is negative where the electrons screen the hole better than at the reference. The final state is the one that an SCF with a closed shell reached, and there are no satellites, widths or intensities. Few atoms lie beside a dilute defect, so a shift doesn't show that its peak could be seen. A small v is a vacancy.", "lab_check": "This method missed its lab check, whose mark was a mean miss of 25%. On 36 shifts of a host's atom with one or two known bonds changed, r²SCAN's mean miss was 0.63 eV, or 56% of the measured shifts' mean size (59% in HSE06 and 52% in PBEsol). Of the 34 that were measured at 0.3 eV or more, it gave 33 the right sign and 1 almost no shift, but it gave the smaller shift of Si–H in silicon the wrong sign. All are lines of O, C, Si, Ge or As, so no metal's line was checked, and none was measured at a lone defect in a bulk crystal. They are of the same bond at a surface, at an interface or in a film, where its strain, screening and charge differ. Our shift was too large in 13 of the 14 where our defect was charged (mostly O–H), and too small in 15 of the 22 where it was neutral. On 6 shifts between two forms of a guest, mostly in heavily doped or implanted samples, r²SCAN's mean miss was 2.55 eV (89%), with every sign right. Most of that miss is from two shifts in SiO₂ between forms of opposite charge, which it made about 2.5 times too large.", "known_error": "In our tests in r²SCAN, a cell about twice as large moved 35 shifts at 16 charged defects by a mean 0.02 eV (1.5% of their mean size) and at most 0.08, and 12 shifts at 6 neutral ones by a mean 0.04 eV (6%) and at most 0.15, at a deep defect in silicon. A cutoff of 600 eV with harder PAW files for the light elements moved 20 shifts by a mean 0.01 eV (0.7%). Like atoms' core levels in the perfect cells differ by up to 0.04 eV, and mostly by under 0.01, so a shift of under 0.1 eV means little. Searching 61 defects again, with three times the random moves, found a lower state at 7 of their 183 stable charges (4%).", "notes": ["In our test on one pair of gas molecules, the frozen core of this PAW file for Mg made the Mg 2p shift 13% larger than all-electron ΔSCF's in PySCF."], "lines": [{"line": "Mg 2p", "atom": "Mg1", "which": "the defect's own Mg", "neighbours_in_r²SCAN": "7 O at 2.04 to 2.30 Å", "Bader_charge_in_r²SCAN_e": 1.71, "against": "the line of Mg_Zr(-2) in the same crystal", "shift_eV": {"r²SCAN": 0.37, "HSE06": 0.4, "PBEsol": 0.34}, "agreement_between_methods": "The three methods agree on the sign. They span 0.06 eV, or 16% of their mean size.", "parts_in_r²SCAN_eV": {"initial_state": 0.37, "screening": 0.0}, "alignment_and_images_included_in_r²SCAN_eV": 0.12, "reference_sites_in_r²SCAN": [{"neighbours": "7 O at 2.02 to 2.52 Å", "Bader_charge_e": 1.71}]}, {"line": "Y 3d", "atom": "Y2", "which": "the defect's own Y", "neighbours_in_r²SCAN": "7 O at 2.18 to 2.86 Å", "Bader_charge_in_r²SCAN_e": 2.22, "against": "the line of Y_Zr(-1) in the same crystal", "shift_eV": {"r²SCAN": 0.29, "HSE06": 0.32, "PBEsol": 0.28}, "agreement_between_methods": "The three methods agree on the sign. They span 0.04 eV, or 13% of their mean size.", "parts_in_r²SCAN_eV": {"initial_state": 0.32, "screening": -0.03}, "alignment_and_images_included_in_r²SCAN_eV": -0.09, "reference_sites_in_r²SCAN": [{"neighbours": "7 O at 2.17 to 2.36 Å", "Bader_charge_e": 2.23}]}, {"line": "O 1s", "atom": "O4", "which": "the O whose bonds the defect changes most, or one of several such, which is on or near a site of its own, 2.1 Å from the nearest part of the defect", "neighbours_in_r²SCAN": "1 O at 1.49 Å, 1 Mg at 2.07 Å, 1 Zr at 2.23 Å and 1 Y at 2.86 Å", "Bader_charge_in_r²SCAN_e": -0.76, "against": "the line of O on the same kind of site in the perfect crystal", "note": "With the hole the lowest empty level lies only 0.17 eV in PBEsol above the highest filled one, at this k-point. So some charge may have fallen towards that hole, or another final state may lie close by, and this shift is less sure.", "shift_eV": {"r²SCAN": 2.1, "HSE06": 2.21, "PBEsol": 1.94}, "shift_from_the_mean_line_of_all_its_sites_eV": {"r²SCAN": 1.87, "HSE06": 1.96, "PBEsol": 1.72}, "agreement_between_methods": "The three methods agree on the sign. They span 0.27 eV, or 13% of their mean size.", "parts_in_r²SCAN_eV": {"initial_state": 1.81, "screening": 0.29}, "alignment_and_images_included_in_r²SCAN_eV": -0.3, "reference_sites_in_r²SCAN": [{"share": 0.5, "neighbours": "4 Zr at 2.15 to 2.27 Å", "Bader_charge_e": -1.36, "shift_from_the_mean_eV": 0.22}, {"is_this_atom's": true, "share": 0.5, "neighbours": "3 Zr at 2.05 to 2.16 Å", "Bader_charge_e": -1.3, "shift_from_the_mean_eV": -0.22}]}], "structure_in_r²SCAN": {"shape": "One Mg lies on a 7-fold site of Zr, with 7 O at 2.04 to 2.30 Å. One Y lies on a 7-fold site of Zr, with 7 O at 2.18 to 2.86 Å. Those two atoms are 3.61 Å apart. Of the host's other atoms, these have drawn together: O–O from 2.80 to 1.49 Å.", "largest_force_eV_per_Å": 0.03, "triplet_above_the_closed_shell_at_this_structure_and_k_point_eV": 3.12, "nearest_and_most_shifted_atoms": {"columns": "atom, x, y and z (Å from the defect's middle), Bader charge (e), and initial-state shift (eV; Mg 2p, O 1s, Y 3d and Zr 3d) from its own site in the perfect crystal, or for one of the defect's own atoms from its reference", "rows": ["Mg1 0.237 1.213 -1.313 +1.71 +0.37", "Y2 -0.237 -1.213 1.313 +2.22 +0.32", "O3 0.822 2.555 0.108 -1.38 -0.59", "O4 -1.019 -0.432 -1.320 -0.76 +1.81", "O5 -1.570 2.174 -1.691 -1.32 -0.51", "O6 1.259 2.578 -2.568 -1.38 -0.37", "O7 -1.512 0.412 2.001 -1.32 -0.47", "O8 -2.091 -2.251 0.835 -1.32 -0.26", "O9 0.436 -2.732 2.760 -1.36 -0.27", "O10 1.327 -0.022 0.263 -1.40 -0.76", "O11 1.682 -0.125 -2.420 -1.38 -0.50", "O12 -0.946 -0.112 -2.779 -0.77 +2.14", "O13 0.847 -2.792 0.035 -1.36 -0.27", "O14 0.880 -0.087 3.001 -1.37 -0.36", "Zr15 2.360 3.594 -0.912 +2.65 -0.25", "Zr16 2.786 1.423 -3.536 +2.66 -0.18"]}, "references": {"Mg_Zr(-2)": "One Mg lies on a 7-fold site of Zr, with 7 O at 2.02 to 2.52 Å.", "Y_Zr(-1)": "One Y lies on a 7-fold site of Zr, with 7 O at 2.17 to 2.36 Å."}, "primitive_cell_Å": ["5.1534 0.0000 -0.0098", "0.0000 5.2249 0.0000", "-0.8617 0.0000 5.2606"], "supercell_matrix": [[-1, -2, -1], [1, -2, 1], [-2, 1, 1]], "nearest_image_Å": 12.5}, "run_times": ["r²SCAN relaxation in VASP, with core levels and a triplet's single point, 3 runs (144 atoms): 619 to 1,035 s each on 16 vCPUs (AMD EPYC, Intel Xeon).", "r²SCAN relaxation of the perfect cell in VASP, with core levels and Bader charges (144 atoms): 405 s on 16 vCPUs (AMD EPYC).", "r²SCAN single point in VASP, and its Bader charges in critic2, 4 runs (144 atoms): 195 to 312 s each on 16 vCPUs (AMD EPYC, Intel Xeon).", "r²SCAN single points without a core hole and with each, in VASP, from a semilocal warm-up, 4 runs (144 atoms): 358 to 847 s each on 16 vCPUs (AMD EPYC, Intel Xeon).", "HSE06 single point without a core hole, in VASP, from a semilocal warm-up, 4 runs (144 atoms): 838 to 1,377 s each on 16 vCPUs (AMD EPYC, Intel Xeon).", "HSE06 single point with a core hole, in VASP, from a semilocal warm-up, 7 runs (144 atoms): 1,054 to 1,462 s each on 16 vCPUs (AMD EPYC, Intel Xeon).", "PBEsol single points without a core hole and with each, in VASP, from a semilocal warm-up, 4 runs (144 atoms): 213 to 879 s each on 16 vCPUs (AMD EPYC, Intel Xeon).", "PBEsol single point without a core hole, in VASP, from a semilocal warm-up (144 atoms): 140 s on 16 vCPUs (AMD EPYC)."]}